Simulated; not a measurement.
{"formula": "GeSiO4", "space_group": "P3_121", "property": "point defect", "of": {"defect": "Al on Si's site"}, "method": {"name": "DD-RSH-CAM supercell at one k-point, with the atoms held where r²SCAN left them after a search in PBEsol, and corrected for its size", "program": "VASP 6.6.1, with our DFT code for the band gap and the permittivities, and pydefect 0.10.1 for the correction", "known_error": "Four deep acceptors' levels were 0.4 to 1.2 eV deeper than measured."}, "notes": ["Charges from +1 to −1 were calculated, in a supercell of 72 atoms whose images lie 9.9 Å apart. There, at one mean-value k-point, away from Γ, VASP relaxed seven defect structures with PBEsol, and then, with r²SCAN, the best at each charge that the defect held. A relaxation stops, often at its first step in the second functional, once it is predicted to gain under 4 meV more in the first or 8 meV in the second, and that gain is counted. One that runs out of steps may have up to 50 meV left. The size correction (after Kumagai and Oba) uses a static permittivity of 5.1 to 5.3 by axis.", "Only the nearest neighbours are listed, so longer bonds may be left out.", "In our tests on nine oxides of Zn, Cd or main-group metals, DD-RSH-CAM's gap was always wider than the measured one, by 0.7 eV on average. So this gap may be too wide, and levels may lie nearer one edge or both than is given.", "The remaining notes are on the crystal's structure and ground state.", "The gap in r²SCAN is typically 20 to 30% too narrow, by our tests."], "caution": "Some of these results are doubtful; see the notes after them.", "values": {"host_band_gap_eV": 9.34, "stable_charges": [0, -1], "further_charges_may_be_stable": true, "transition_levels": [{"charges": "0/-1", "above_valence_band_eV": 3.51, "below_conduction_band_eV": 5.82}]}, "structure": {"cell": {"a": 4.95, "c": 11.063}, "sites": [["Ge", "3a", 0.4577, 0, "1/3"], ["Si", "3b", 0.4588, 0, "5/6"], ["O", "6c", 0.1063, 0.7015, 0.2791], ["O", "6c", 0.1254, 0.7195, 0.7867]], "relaxed_in": "r²SCAN", "starting_structure": "an ordered model of a disordered alloy, made by putting other elements into a structure from the Materials Project or the Crystallography Open Database and relaxing it with the learned potential PET-OMat"}, "ground_state": {"method": "r²SCAN", "program": "our DFT code", "energy_above_hull_meV_per_atom": 41, "magnetic_order": "none"}, "notes_on_the_results": {"notes": ["VASP then ran DD-RSH-CAM on three of the defect's structures and on the perfect cell, with the atoms held. Those are the states that were stable in r²SCAN or might become so, and the hybrid hasn't tested any other charge. The valence-band top is the perfect cell's highest level, moved by r²SCAN's step from its k-point to the true top, and the gap of 9.3 eV is DD-RSH-CAM's by our DFT code. DD-RSH-CAM's share of exact exchange falls from 100% at short range to 38% at long range, which is the inverse of the crystal's electronic permittivity, and is half way between at 0.3 Å.", "As the Fermi level rises through the gap, the defect's charge goes from 0 to −1. (0/−1) lies 3.51 eV above the valence-band top and 5.82 eV below the conduction-band bottom. No positive state was found to be stable in the gap (but no starting structure put a second hole into the first one's distortion).", "Counting from the valence-band top, the study from r²SCAN's energies, in HSE06's gap of 6.5 eV, has (0/−1) at 2.38 eV. That puts (0/−1) 4.12 eV below HSE06's conduction-band bottom. That study's energy at a charge of 0 isn't plain r²SCAN's, whose self-interaction tends to spread a carrier. The trapped hole's energy is taken from its orbital, as calculated in the same structure without that carrier.", "At a charge of −1, it has 4 O at 1.74 Å, where Si had 4 O at 1.62 Å. At a charge of 0, with one unpaired electron and 87% of the atoms' spin on one O, it has 4 O at 1.70 to 1.85 Å, where Si had 4 O at 1.62 Å.", "At a charge of 0, DD-RSH-CAM leaves a force of 1.2 eV/Å, net of any in the perfect cell, on an atom, so that state might gain up to some tenths of an eV by relaxing. With self-interaction taken out, the study in r²SCAN traps a hole 2.38 eV from the valence-band top, at a charge of 0. Methods can differ by half an eV or more on such a carrier, even on one structure."]}, "run_times": {"this_property": ["Our DFT code, r²SCAN DFPT permittivity and Born charges with their ground state (18 atoms, 50 k-points, 50-point k-mesh for the density and further k-points of its own for the field's response): 11 s on 16 vCPUs (AMD EPYC).", "Our DFT code, RPA@r²SCAN dielectric matrix at one q-point with its ground state (18 atoms, 4 k-points, 979 empty bands, 150 eV screening cutoff): 12 s on 16 vCPUs (AMD EPYC).", "Our DFT code, DD-RSH-CAM single point (18 atoms, 36 k-points): 27 s on 16 vCPUs (AMD EPYC).", "Our DFT code, DD-RSH-CAM's screened stand-in single point with band energies (18 atoms, 36 k-points, bands at 1 k-point): 49 s on 16 vCPUs (AMD EPYC).", "Our DFT code, r²SCAN single point (18 atoms, 50 k-points): 7 s on 4 vCPUs (AMD EPYC).", "Our DFT code, HSE06 single point with band energies (18 atoms, 36 k-points, bands at 1 k-point): 31 s on 16 vCPUs (AMD EPYC).", "Our DFT code, r²SCAN single point with band energies (18 atoms, 108 k-points, bands at 4 k-points): 14 s on 4 vCPUs (AMD EPYC).", "Our DFT code, r²SCAN DFPT Γ-point phonons, permittivity and Born charges with their ground state (18 atoms, 50 k-points, 50-point k-mesh for the density and further k-points of its own for the field's response): 34 s on 16 vCPUs (AMD EPYC).", "pydefect, finite-size charge corrections, 16 runs: 2 to 3 s each on 4 vCPUs, summing to 40 s.", "Its runs, timed or not, include those on the perfect crystal, and the semilocal search for the defect's structures."]}}